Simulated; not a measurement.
{"film": "amorphous In–Ga–Zn oxide (In:Ga:Zn = 4:1:1)", "defect": "one N in place of an O", "series": "N atoms in place of O in amorphous In–Ga–Zn oxide (In:Ga:Zn = 4:1:1), from site to site", "method": "Plane-wave PAW DFT in our DFT code, at the one k-point (¼, ¼, ¼) and at the film's own fixed lattice. r²SCAN found the structures, with the middle of a smooth cutoff at 330 eV in the searches and then at 540 eV. HSE06, DD-PBE0 and HISS are single points at those structures, at 510 eV. DD-PBE0 has 1/ε∞ = 0.257 of exact exchange, by the film's calculated ε∞, and HISS is a double range-separated hybrid. An even number of electrons was relaxed without spin, and then tested for a lower magnetic state in r²SCAN, but not in the hybrids. \"HSE06, relaxed\" is no single point, but has each structure converged again in HSE06. At each charge DFT relaxed starting structures about the site. Where a first round of those gave a form of the wanted sort, with an even number of electrons, a learned potential proposed more. The lowest form of that sort was taken, which needn't be the lowest in the cell. Where hops were searched, it then settled, step by step, into any lower minimum that it reaches with its charge kept, either over less than 0.2 eV or, if that minimum is no hop away, by a way no higher than its lowest hop. The film wasn't annealed about it. At −1 it's the ion N³⁻ at the chosen O's site, or within 2.5 Å of it. At 0 that N has one hole, and at +1 it's bonded to a neighbouring O, wherever the two then lie. A lone N with two holes, or one that is bonded to several O, wasn't searched. A single hole counts as trapped if two atoms have at least 0.45 of its spin in r²SCAN, by Hirshfeld's moments. r²SCAN tends to spread a hole, and to distort the film too little about it. It may find none where a hybrid would, and the hybrids' single points may bind one too weakly. That, or a missed form, would make the correlation energy U too low. A formation energy has the Fermi level at the same method's conduction edge, counts N from ½N₂ and O from ½O₂ at rest, and has Kumagai and Oba's correction for a charge's images. A level (q/q′) is the Fermi level at which those charges' lowest forms tie. Unless they say otherwise, levels are counted from the same method's conduction edge in the perfect cell, with its atoms at rest, so a positive one is in the band. The valence edge is that cell's highest filled level, and a level under it means that the holes would rather be in the band. Two charges' forms may lie at different places, and what is calculated from both then includes the energy of that move. The edges are from a 2×2×2 mesh through Γ. Electrons that spread over more than a quarter of the atoms are the band's, and give no value. Atoms' charges and spins, lengths and harmonic wavenumbers are r²SCAN's, the last with all but the defect's own atoms held. A free energy adds the ideal gases, those atoms' modes and an O₂'s spin states, less the chosen O's three modes for each O of the film that those atoms include or replace, and no other change in the film's vibrations or edges. To see whether the glass itself had relaxed, each of r²SCAN's forms was undone and relaxed, which can miss a gain. A form one hop away wasn't, and may include one. It's the end of a hop that was recorded, and others may end lower. In, Ga and Zn count as bonded to O, F or N within 2.65, 2.35 and 2.5 Å, and to Cl within 0.35 more. Two anions are bonded within 2.1 Å, or 2.3 with Cl. A metal's count of O leaves out an added O₂. Its bond to O is broken or made if it passes that length by 0.15 Å on both sides. Coordinates are in Å from the middle of the defect's anions, or from the O that has most of a lone hole, as are a form's distances to the chosen site and to other forms. The film's change leaves out any atom that is added or taken out, with its bonds.", "film's_making": "The film is modelled by 7 cubic, periodic and stoichiometric cells of 174 atoms, with no surface and no hydrogen of their own. A learned potential cooled each from a melt, at 10 K/ps from 1,900 to 700 K, at no pressure. 1 more of this film's cells was dropped for beginning to crystallise. r²SCAN relaxed the cells to zero pressure, though a cube keeps a shear stress of about 1 GPa, and aged them: it put a vacancy (neutral, and +2) or a proton at each O, or a hydride beside each metal atom, relaxed, undid that and relaxed again, and kept any form that was over 0.04 eV lower with no O–O or metal–metal bond. A wider search can still find lower ones. A sputtered or ALD film isn't made so, and its structure may differ.", "known_errors": "At 30 sites of ten such defects in three compositions, r²SCAN's search was repeated with up to twice the starts and other random shakes. Of their 55 forms, 51 kept their energy within 0.05 eV. The other four differed by 0.3 to 0.5 eV (20 to 35% of r²SCAN's mean gap), two each way, so a search can miss a lower form. In cells four times as large, relaxed again in r²SCAN at the lower cutoff and with no new search, 55 formation energies moved by 0.13 eV, and 39 levels by 0.12 (root mean squares; both about 9% of that gap). Those of charged added O, of two holes and of two trapped electrons moved by up to 0.5. At the same structures, 16 r²SCAN levels differed in VASP by 0.04 eV, and 47 formation energies by 0.08 (root mean squares; 3 and 6% of that gap). From each method's conduction edge, 27 two-electron levels of added O, and of N, F or Cl in an O's place, lay on average 0.60 eV higher in r²SCAN than in the RPA with G₀W₀'s edge, and 0.42 higher in HSE06 (20 and 14% of G₀W₀'s gap). DD-PBE0's and HISS's differed from the RPA's by 2 and 4% of it (root mean squares).", "lab_check": "No energy or level of this defect in an amorphous film was compared with a measurement, so those and their trends with composition are unchecked. In crystals, the enthalpies of making Zn₃N₂, GaN and InN from their metals' oxides and N₂, with O₂ given off, were compared with measured ones, at 298 K and with r²SCAN's harmonic modes. HSE06's were 8% too low (0.39 eV for each N; a root mean square), which misses our bar of 0.2 eV, DD-PBE0's 8%, r²SCAN's 6% and HISS's 3%. HSE06's changes between metals were off by 22% of the measured changes, within our bar of 50%. In crystalline ZnO, the (0/−1) level's depth under the conduction edge was compared with a measured optical threshold. HSE06's was 45% too shallow (0.95 eV), which misses our bar of 0.3 eV, r²SCAN's 72%, DD-PBE0's 30% and HISS's 27%, though a threshold can overstate a level's depth. There HSE06 puts most of the neutral form's hole on N, as is observed. The level's change between oxides is unchecked. HSE06's gap of amorphous InGaZnO₄ is 21% under measured ones, and DD-PBE0's and HISS's are 8 to 9% over.", "cell": {"atoms": "In48 Ga12 Zn12 O102", "side_Å": 13.18, "film's_density_g/cm³": 6.37}, "site": "cell 3, site 166 (In2GaZn), an O that was chosen at random, apart from its cell's others", "that_O_in_the_perfect_film": {"its_metals_(and_how_many_O_each_has)": "Ga at 2.00 Å (5 O), Zn at 2.07 Å (5 O), In at 2.27 Å (6 O), In at 2.30 Å (6 O)", "Bader_charge_e": -1.33, "electron's_potential_energy_over_the_mean_at_O_eV": 0.46, "atoms_within_3.5_Å_of_it_xyz": "O 0.00 0.00 0.00; Ga -0.37 1.47 -1.30; Zn -1.89 0.01 0.84; In -0.49 -1.58 -1.56; In 1.94 0.92 0.80; O 1.22 2.25 -0.62; In 0.19 -1.85 1.89; O -2.05 1.77 -0.39; O -0.92 -0.05 2.59; O -2.43 -1.06 -0.90; O -0.24 -2.86 0.04; O -0.64 0.23 -2.79; O 1.96 -0.72 2.19; O 3.00 -0.65 -0.29; O 1.40 -1.53 -2.47"}, "cell's_gap_eV": {"r²SCAN": 1.34, "HSE06": 2.36, "DD-PBE0": 3.12, "HISS": 3.26, "HSE06, relaxed": 2.43}, "calculated_static_permittivity_in_the_correction": 14.0, "charges": [{"charge": "+1", "starting_structures": "33", "it_is": "N bonded to an O", "bonds": ["O–N at 1.537 Å"], "its_anions": [{"atom": "O", "its_metals_(and_how_many_O_each_has)": "In at 2.14 Å (5 O), In at 2.24 Å (6 O)", "Bader_charge_e": -0.91}, {"atom": "N", "its_metals_(and_how_many_O_each_has)": "Ga at 1.91 Å (3 O), Zn at 2.08 Å (4 O), In at 2.27 Å (5 O)", "Bader_charge_e": -0.91}], "from_the_chosen_site_Å": 2.39, "film's_change": {"furthest_move": "In by 0.96 Å", "move_over_0.5_Å": "2 In, 4 O and 2 Zn", "bonds_broken": "3 In–O and 2 Zn–O", "bonds_made": "1 In–O and 2 Zn–O"}, "atoms_within_3.5_Å_xyz": "O -0.59 0.41 -0.28; N 0.59 -0.41 0.28; Ga 1.54 -0.02 -1.32; Zn -0.09 -2.28 0.86; In -0.74 2.15 0.94; In -2.06 -1.07 -1.08; In 1.19 0.24 2.37; O -2.00 -1.60 1.10; O -0.99 0.94 2.70; O -0.71 -2.71 -1.20; O 1.28 2.33 1.70; O 1.57 1.51 -2.33; O 1.15 -1.20 -2.77; O 3.27 0.14 -0.68; O 0.87 -2.00 2.69", "its_own_atoms'_wavenumbers_cm⁻¹": [773, 628, 521, 442, 281, 256], "highest_filled_Kohn–Sham_level,_where_it's_over_the_valence_edge_and_lies_at_the_defect,_from_the_conduction_edge_eV": {"r²SCAN": -1.01, "HSE06": -1.98, "DD-PBE0": -2.74, "HISS": -2.88, "HSE06, relaxed": -1.96}, "formation_energy_eV": {"r²SCAN": 4.82, "HSE06": 4.89, "DD-PBE0": 5.23, "HISS": 5.42, "HSE06, relaxed": 4.91}, "of_which_the_images'_correction_in_r²SCAN_eV": 0.08, "to_add_for_a_free_energy_eV": {"against": "1 bar of N₂ and 0.2 bar of O₂"}}, {"charge": "0", "starting_structures": "7, of which 1 shared their charge with a band, or had no bond to hold it", "its_anions": [{"atom": "N", "its_metals_(and_how_many_O_each_has)": "Ga at 1.95 Å (4 O), Zn at 1.99 Å (4 O), In at 2.18 Å (5 O)", "Bader_charge_e": -1.16, "spin": 0.75}], "atoms_with_at_least_0.1_of_the_hole's_spin": [{"atom": "N", "its_metals_(and_how_many_O_each_has)": "Ga at 1.95 Å (4 O), Zn at 1.99 Å (4 O), In at 2.18 Å (5 O)", "Bader_charge_e": -1.16, "spin": 0.75, "is_the_defect's_own_atom": true}, {"atom": "O", "its_metals_(and_how_many_O_each_has)": "Ga at 2.01 Å (4 O), In at 2.10 Å (5 O), In at 2.23 Å (6 O), In at 2.50 Å (6 O)", "Bader_charge_e": -1.27, "spin": 0.11, "from_the_first_Å": 2.55, "is_the_defect's_own_atom": false}], "from_the_chosen_site_Å": 1.28, "film's_change": {"furthest_move": "In by 1.07 Å", "move_over_0.5_Å": "2 In, 5 O and 2 Zn", "bonds_broken": "2 In–O and 2 Zn–O", "bonds_made": "1 In–O and 2 Zn–O"}, "atoms_within_3.5_Å_xyz": "N 0.00 0.00 0.00; Ga 0.34 0.81 -1.75; Zn -1.06 -1.62 0.45; In 0.20 0.94 1.96; O -1.53 1.46 -1.42; O 2.18 0.93 -1.22; O -0.13 -1.33 2.38; In 2.95 -0.05 0.38; O -1.71 -1.97 -1.63; O -2.95 -0.73 0.56; In -1.71 2.70 0.27; O 0.40 -3.18 -0.39; O 0.26 3.02 1.18; O 0.09 -0.41 -3.24; O 2.34 0.97 2.13; In 0.18 -2.45 -2.32; In -2.94 -0.25 -1.66; O -2.00 1.69 2.16", "formation_energy_eV": {"r²SCAN": 4.91, "HSE06": 5.0, "DD-PBE0": 5.01, "HISS": 5.1, "HSE06, relaxed": 4.99}}, {"charge": "−1", "starting_structures": "34", "it_is": "a nitride ion", "its_anions": [{"atom": "N", "its_metals_(and_how_many_O_each_has)": "Ga at 1.89 Å (3 O), Zn at 2.03 Å (4 O), In at 2.18 Å (4 O), In at 2.23 Å (5 O)", "Bader_charge_e": -1.6}], "from_the_chosen_site_Å": 0.23, "film's_change": {"furthest_move": "O by 0.83 Å", "move_over_0.5_Å": "1 O and 1 Zn", "bonds_broken": "1 In–O, 1 Ga–O and 1 Zn–O", "bonds_made": "1 Zn–O"}, "atoms_within_3.5_Å_xyz": "N 0.00 0.00 0.00; Ga -0.35 1.59 -0.97; Zn -1.84 -0.14 0.83; In -0.37 -1.51 -1.53; In 1.97 0.73 0.74; In 0.21 -2.00 1.83; O 1.31 2.37 -0.49; O -0.88 -0.26 2.63; O -2.17 1.78 -0.40; O -2.41 -1.22 -0.97; O -0.16 -2.98 -0.07; O 2.01 -0.94 2.16; O 3.09 -0.84 -0.31; O 1.48 -1.50 -2.49", "its_own_atoms'_wavenumbers_cm⁻¹": [609, 557, 472], "highest_filled_Kohn–Sham_level,_where_it's_over_the_valence_edge_and_lies_at_the_defect,_from_the_conduction_edge_eV": {"r²SCAN": -0.62, "HSE06": -1.53, "DD-PBE0": -2.28, "HISS": -2.32, "HSE06, relaxed": -1.62}, "formation_energy_eV": {"r²SCAN": 4.7, "HSE06": 4.46, "DD-PBE0": 4.15, "HISS": 4.26, "HSE06, relaxed": 4.42}, "of_which_the_images'_correction_in_r²SCAN_eV": 0.09, "to_add_for_a_free_energy_eV": {"against": "1 bar of N₂ and 0.2 bar of O₂", "100 °C": -0.04}}], "between_the_charges'_forms_in_r²SCAN_Å": {"+1 and 0": 1.4, "+1 and −1": 2.2, "0 and −1": 1.1}, "levels_from_the_conduction_edge_eV": {"(+1/−1)": {"r²SCAN": -0.06, "HSE06": -0.21, "DD-PBE0": -0.54, "HISS": -0.58, "HSE06, relaxed": -0.24}, "(+1/0)": {"r²SCAN": 0.09, "HSE06": 0.11, "DD-PBE0": -0.23, "HISS": -0.32, "HSE06, relaxed": 0.08}, "(0/−1)": {"r²SCAN": -0.22, "HSE06": -0.53, "DD-PBE0": -0.85, "HISS": -0.84, "HSE06, relaxed": -0.57}}, "those_levels_over_the_valence_edge_eV": {"(+1/−1)": {"r²SCAN": 1.27, "HSE06": 2.15, "DD-PBE0": 2.58, "HISS": 2.68, "HSE06, relaxed": 2.19}, "(+1/0)": {"r²SCAN": 1.42, "HSE06": 2.47, "DD-PBE0": 2.89, "HISS": 2.94, "HSE06, relaxed": 2.51}, "(0/−1)": {"r²SCAN": 1.12, "HSE06": 1.83, "DD-PBE0": 2.26, "HISS": 2.42, "HSE06, relaxed": 1.86}}, "correlation_energy_U,_the_second_electron's_level_less_the_first's_eV": {"r²SCAN": -0.3, "HSE06": -0.64, "DD-PBE0": -0.63, "HISS": -0.52, "HSE06, relaxed": -0.65}, "stablest_of_these_charges_at_the_conduction_edge,_before_any_hop": {"r²SCAN": "−1", "HSE06": "−1", "DD-PBE0": "−1", "HISS": "−1", "HSE06, relaxed": "−1"}, "those_methods_agree_on_it": true, "formation_energy_of_this_site's_bare_vacancy,_before_any_settling_elsewhere,_by_charge_eV": {"+2": {"r²SCAN": 1.88, "HSE06": 2.08, "DD-PBE0": 2.76, "HISS": 3.17, "HSE06, relaxed": 2.15}}, "energy_of_filling_it_from_½N₂,_with_electrons_at_the_conduction_edge_eV": {"from charge +2 to −1": {"r²SCAN": 2.82, "HSE06": 2.39, "DD-PBE0": 1.39, "HISS": 1.1, "HSE06, relaxed": 2.27}}, "notes": ["At charge 0, the film doesn't go back once the defect is undone, but in r²SCAN stays 0.17 eV over where it began."], "note_on_the_runs": "A run of rough relaxations has up to four, with the time of all and the steps of the longest.", "run_times": ["rough r²SCAN relaxations of a search, in our DFT code, 47 runs (174 atoms): 116 to 2,207 s each on 4 vCPUs (AMD EPYC, Intel Xeon).", "relaxations with a learned potential, and not DFT, 2 runs (174 atoms): 4 to 5 s each on one shared H100.", "r²SCAN relaxation and single point, in our DFT code, 5 runs (174 atoms): 209 to 875 s each on 8 vCPUs (AMD EPYC, Intel Xeon).", "single points in HSE06, DD-PBE0, HISS, with the search for lower states, in our DFT code, 3 runs (174 atoms): 44 to 102 s each on one H100.", "HSE06 relaxation and single point, in our DFT code, 3 runs (174 atoms): 26 to 46 s each on one H100.", "r²SCAN force constants by finite differences, in our DFT code, 3 runs (174 atoms): 342 to 1,289 s each on 8 vCPUs (AMD EPYC, Intel Xeon).", "the molecule N₂ in each method, with its modes, in our DFT code (2 atoms): 248 s on 8 vCPUs (Intel Xeon).", "the molecule O₂ in each method, in our DFT code (2 atoms): 58 s on one H200.", "rough r²SCAN relaxations of a search, in our DFT code (174 atoms): 46 s on 8 vCPUs (AMD EPYC).", "single points in HSE06, DD-PBE0, HISS, with the search for lower states, in our DFT code (174 atoms): 44 s on one H200.", "HSE06 relaxation and single point, in our DFT code (174 atoms): 23 s on one H200.", "single points in r²SCAN, HSE06, DD-PBE0, HISS, with the search for lower states, in our DFT code (174 atoms): 149 s on one H200.", "single points in HSE06, with the search for lower states, in our DFT code (174 atoms): 43 s on one H200."]}